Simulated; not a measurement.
{"formula": "K2BiPuS4", "space_group": "P2/m", "property": "effective masses", "method": {"name": "r²SCAN+rVV10 without spin–orbit coupling or phonons, as the bare bands' conductivity masses, averaged over each edge's carriers at 300 K", "program": "The DFT code and BoltzTraP2 26.3.1"}, "notes": ["A carrier's mass is the harmonic mean over directions.", "The distance to the next band is the least at one k-point, among the states within 0.1 eV of the edge.", "The moments are held in their order, which a real crystal may have lost at 300 K. Another order, even of nearly the same energy, can halve or double a heavy mass.", "Values are capped at 50 mₑ. A heavier mass is only rough, and the interpolation's noise can make it far too light.", "In reality an actinide's 5f bands are much changed by spin–orbit coupling and by correlation, which are left out, so the figures for any edge that is made of them are only a rough guide.", "The remaining notes are on the crystal's structure and ground state.", "A partly filled 5f shell has several states in r²SCAN, and a calculation can end in one that is up to 0.1 eV per atom above the lowest, with another gap and another ranking of the magnetic orders.", "r²SCAN puts the filled 5f levels of plutonium too high and the empty ones too low, so the real gap may be much wider than r²SCAN's.", "The ground state's two gaps alone don't show whether spin–orbit coupling has inverted the bands.", "With spin–orbit coupling a gap in r²SCAN+rVV10 is usually too narrow, unless the bands are inverted, so it needn't be nearer the real one than the gap without.", "r²SCAN+rVV10 can choose the wrong magnetic order, or give one to a crystal that really has none."], "caution": "Some of these results are doubtful; see the notes after them.", "values": {"electron_mass_mₑ": 21, "electron_masses_by_direction_mₑ": {"along [101]": 10, "along b": 28, "at 4° from [10−1]": "over 50"}, "electron_density_of_states_mass_mₑ": 11, "effective_density_of_conduction_states_at_300_K_per_cm3": 8.8e+20, "distance_to_the_next_conduction_band_of_its_spin_eV": 0.04, "hole_mass_mₑ": "over 50", "hole_masses_by_direction_mₑ": {"along a": "over 50", "along b": "over 50", "normal to the ab plane": "over 50"}, "hole_density_of_states_mass_mₑ": 30, "effective_density_of_valence_states_at_300_K_per_cm3": 4e+21, "distance_to_the_next_valence_band_of_its_spin_eV": 0.02}, "structure": {"cell": {"a": 7.142, "b": 4.142, "c": 7.636, "beta": 108.17}, "sites": [["K", "1a", 0, 0, 0], ["K", "1e", 0.5, 0.5, 0], ["Bi", "1f", 0, 0.5, 0.5], ["Pu", "1g", 0.5, 0, 0.5], ["S", "2m", 0.2402, 0, 0.7112], ["S", "2n", 0.2671, 0.5, 0.2913]], "relaxed_in": "r²SCAN+rVV10", "starting_structure": "a calculated one from the Alexandria database"}, "ground_state": {"method": "r²SCAN+rVV10", "program": "dft", "energy_above_hull_meV_per_atom": 0, "magnetic_order": "antiferromagnetic"}, "notes_on_the_results": {"notes": ["Spin–orbit coupling, which is left out, takes much of r²SCAN+rVV10's gap, so the real masses may be far from these, and even several times lighter.", "Electrons: 10.0 mₑ along [101], 28.0 along b and 100 at 4° from [10−1], with a harmonic mean of 20.7. Their density-of-states mass, with all bands and valleys, is 10.7 mₑ. At the edge's own wavevector, the next band of its spin lies 0.06 eV higher. Among the states within 0.1 eV of the edge, that vertical distance falls to about 0.04 eV.", "Holes: 79 mₑ along a, 110 along b and 5600 normal to the ab plane, with a harmonic mean of 140. Their density-of-states mass, with all bands and valleys, is 29.6 mₑ. At the edge's own wavevector, the next band of its spin lies 0.11 eV lower. Among the states within 0.1 eV of the edge, that vertical distance falls to about 0.02 eV.", "The gap of these bands, 1.06 eV, is well under HSE06's, 2.42, so their edges may be other states than the real ones, or have other shapes.", "The magnetic cell is twice as large as the crystal's primitive cell. That folds the bands, so the next band can be the same one, brought from another wavevector.", "The remaining notes are on the crystal's structure and ground state.", "The ground state's moments on plutonium are the spins alone, without the orbital moments that spin–orbit coupling brings. The real moments on plutonium, and their order, may be quite different, or they may vanish."], "on_the_method": {"known_error": "We have no test on magnets or on bands as narrow as its electrons' and holes', whose masses depend strongly on the functional, and whose real carriers often hop as small polarons."}}, "run_times": {"this_property": ["r²SCAN+rVV10 single point with band energies, 5 runs (16 atoms, 105 k-points, spin-polarised): from 57 s (bands at 34 k-points) to 2.8 min (bands at 320 k-points) on 16 vCPUs (Intel Xeon), summing to 8.8 min.", "BoltzTraP2, band interpolation and Boltzmann transport (16 atoms, 12 bands, 205 irreducible k-points): 5 s on 4 vCPUs (Intel Xeon).", "Together these used 2.3 vCPU-hours."]}}